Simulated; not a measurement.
{"formula": "Sc2Cu2Al", "space_group": "P4/mbm", "property": "Bader charges", "method": {"name": "r²SCAN, with Bader's analysis of the density", "program": "our DFT code", "known_error": "In our tests on over 100 crystals, our DFT code's and VASP's mean charges of an element differed by 0.01 e in the median, and by about 0.3 e at most, in perchlorates, where our DFT code's match a calculation with all the electrons."}, "notes": ["A Bader charge is not an oxidation state: in a salt it's usually smaller, and in an alloy it also counts how the atoms share the space.", "Our own script averages the atoms' charges, and gives any maximum of the density on a bond between two like atoms of a non-metal or metalloid to those atoms.", "Electrons between the atoms, as in an electride, count as an atom's unless the density has a maximum there."], "structure": {"cell": {"a": 7.009, "c": 3.452}, "sites": [["Sc", "4g", 0.1711, 0.6711, 0], ["Cu", "4h", 0.3737, 0.8737, 0.5], ["Al", "2b", 0, 0, 0.5]], "relaxed_in": "r²SCAN", "starting_structure": "a calculated one from the Alexandria database"}, "values": {"mean_charges_e": {"Sc": 1.53, "Cu": -1.45, "Al": -0.15}, "mean_basin_volumes_Å3": {"Sc": 11.3, "Cu": 20.9, "Al": 20.4}}, "ground_state": {"method": "r²SCAN", "program": "our DFT code", "energy_above_hull_meV_per_atom": 22, "magnetic_order": "none"}, "run_times": {"this_property": ["Our DFT code, r²SCAN single point with Bader charges (10 atoms, 504 k-points): 24 s on 4 vCPUs (AMD EPYC)."]}}